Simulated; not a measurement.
{"material": "monolayer h-BN on Pd(111)", "family": "monolayer boron nitride on conductors", "design": {"channel": "h-BN", "contact": "Pd", "face": null}, "system": "monolayer h-BN on Pd(111)", "channel": "h-BN", "contact": "Pd", "contact_structure": "fcc", "contact_face": "(111)", "method": "One unstrained sheet on a slab of the contact, relaxed in r²SCAN+rVV10 by our DFT code, with 0.1 eV of Gaussian smearing, from a structure that the learned potential PET-MAD had chosen and relaxed. The free sheet's HSE06 band edges, with spin–orbit shifts from r²SCAN in VASP, are placed by the electrostatic potential at the sheet's innermost atoms. The values are the cells' weighted mean.", "check_against_measurements": {"summary": "Against published spectra on nine clean conductors (graphite, and faces of Cu, Ni, Pt, Ir, Rh and Ru, such as those of Fernandez et al.), the hole barriers were all too low, by 0.49 eV on average. The change from one contact to another was 0.40 eV off (root mean square), against 0.93 for predicting no change, or 0.39 against 0.52 without Ni. Rh counts at the upper of its two bands, and Ru at an upper band that was read by eye from a figure of Brugger et al. (2008). With the value that they state, the change is 1.14 eV off, against 1.44. A tenth measured contact gave no result. The other properties, the metallic compounds and the layered conductors but graphite weren't compared. These figures are from single relaxations, with no second start close to the contact.", "properties": {"hole barrier": {"bar": "missed, with an error in a change of 1.14 eV if Ru counts at its source's own value, against a bar of 0.40 and 1.44 for predicting no change, though the least resolved change rests on the 0.40 eV that its upper band gives", "least_change_taken_as_resolved": "0.4 eV"}}}, "known_limit": "A grown sheet's large moiré, with its tightly and loosely bound regions, isn't represented. Free h-BN's calculated conduction edge lies at Γ and near the vacuum level, so it is probably a diffuse state outside the sheet, which a contact would move. It was shifted rigidly all the same. The barrier to the sheet's own band at K is about 0.5 eV higher. The relaxation finds one minimum, from a learned potential's choice, though the sheet may have both a close one and a distant one.", "limits": "This is an ideal, clean and static contact to an undoped sheet, unlike a metal that is evaporated straight onto one. The free sheet's edges are moved rigidly, which leaves out the contact's screening of the gap and the mixing of their states. Barriers read from transistors can be far lower. Only pure Fe, Co and Ni have spin, and no charge density wave is looked for. The sheet can shift one thin slab's work function by up to about 0.3 eV.", "definitions": "The electron barrier is the sheet's conduction edge less the Fermi level, and the hole barrier the Fermi level less its valence edge. The spacing is between the two facing planes of atoms. The work of separation parts the two without letting either relax.", "free_sheet": {"structure": "honeycomb", "lattice_A": [2.499, 2.499], "ionisation_energy_eV": 6.576, "electron_affinity_eV": 0.955}, "values": {"electron_barrier_eV": 3.201, "hole_barrier_eV": 2.42, "work_function_of_slab_underside_eV": 5.303, "vacuum_level_change_on_adding_sheet_eV": -0.989, "rigid_work_of_separation_J_per_m2": 0.556, "spacing_between_outer_planes_A": 2.988}, "cells": [{"contact_thickness": "4 planes", "contact_strains": [0.0083, 0.0083], "area_A2": 86.56, "weight": 0.5, "values": {"electron_barrier_eV": 3.256, "hole_barrier_eV": 2.365, "work_function_of_slab_underside_eV": 5.324, "vacuum_level_change_on_adding_sheet_eV": -0.963, "rigid_work_of_separation_J_per_m2": 0.544, "spacing_between_outer_planes_A": 3.011}, "largest_force_eV_per_A": 0.009, "structure_from_learned_potential": {"cell_A": [[9.998, 0.0, 0.0], [-4.999, 8.658, 0.0], [0.0, 0.0, 23.662]], "symbols": ["B", "N", "B", "N", "B", "N", "B", "N", "B", "N", "B", "N", "B", "N", "B", "N", "B", "N", "B", "N", "B", "N", "B", "N", "B", "N", "B", "N", "B", "N", "B", "N", "Pd", "Pd", "Pd", "Pd", "Pd", "Pd", "Pd", "Pd", "Pd", "Pd", "Pd", "Pd", "Pd", "Pd", "Pd", "Pd", "Pd", "Pd", "Pd", "Pd", "Pd", "Pd", "Pd", "Pd", "Pd", "Pd", "Pd", "Pd", "Pd", "Pd", "Pd", "Pd", "Pd", "Pd", "Pd", "Pd", "Pd", "Pd", "Pd", "Pd", "Pd", "Pd", "Pd", "Pd", "Pd", "Pd", "Pd", "Pd", "Pd", "Pd", "Pd", "Pd"], "positions_A": [[6.382, 1.748, 16.524], [6.377, 3.191, 16.585], [5.129, 3.913, 16.527], [5.126, 5.353, 16.599], [3.876, 6.075, 16.575], [3.877, 7.517, 16.612], [2.628, 8.239, 16.571], [2.628, 9.684, 16.596], [8.876, 1.747, 16.599], [8.875, 3.189, 16.662], [7.628, 3.911, 16.63], [7.627, 5.353, 16.66], [6.377, 6.073, 16.599], [6.378, 7.516, 16.587], [5.126, 8.238, 16.568], [5.126, 9.682, 16.588], [11.37, 1.746, 16.512], [11.372, 3.188, 16.568], [10.122, 3.911, 16.618], [10.124, 5.352, 16.65], [8.876, 6.071, 16.613], [8.877, 7.516, 16.559], [7.625, 8.234, 16.507], [7.625, 9.68, 16.458], [13.875, 1.746, 16.433], [13.873, 3.19, 16.474], [12.62, 3.913, 16.518], [12.622, 5.352, 16.595], [11.373, 6.074, 16.592], [11.375, 7.518, 16.588], [10.128, 8.235, 16.51], [10.128, 9.684, 16.466], [-0.003, 0.004, 13.705], [2.685, 0.672, 13.722], [0.772, 2.674, 13.703], [-1.153, 4.665, 13.696], [-3.082, 6.662, 13.701], [5.387, 1.326, 13.721], [3.469, 3.339, 13.719], [1.543, 5.335, 13.701], [-0.389, 7.325, 13.705], [8.079, 1.996, 13.7], [6.158, 3.994, 13.703], [4.236, 5.999, 13.706], [2.31, 7.99, 13.706], [3.845, 7.548, 11.473], [-3.461, 8.214, 11.473], [-0.384, 1.554, 11.473], [7.69, 3.552, 11.473], [5.768, 5.55, 11.473], [4.23, 0.222, 11.473], [2.307, 2.22, 11.473], [0.384, 4.218, 11.473], [-1.538, 6.216, 11.473], [6.922, 0.888, 11.473], [4.999, 2.886, 11.473], [3.076, 4.884, 11.473], [1.154, 6.882, 11.473], [2.692, 6.438, 9.253], [5.383, 7.104, 9.253], [8.46, 0.444, 9.253], [6.537, 2.442, 9.253], [4.614, 4.44, 9.253], [-1.923, 7.77, 9.253], [1.154, 1.11, 9.253], [-0.769, 3.108, 9.253], [-2.692, 5.106, 9.253], [0.769, 8.436, 9.253], [3.845, 1.776, 9.253], [1.923, 3.774, 9.253], [0.0, 5.772, 9.253], [1.538, 5.328, 7.0], [4.23, 5.994, 7.0], [2.307, 7.992, 7.0], [5.383, 1.332, 7.0], [3.461, 3.33, 7.0], [-3.076, 6.66, 7.0], [0.0, 0.0, 7.0], [8.075, 1.998, 7.0], [6.152, 3.996, 7.0], [-0.384, 7.326, 7.0], [2.692, 0.666, 7.0], [0.769, 2.664, 7.0], [-1.154, 4.662, 7.0]]}, "structure_after_dft": {"cell_A": [[9.998, 0.0, 0.0], [-4.999, 8.658, 0.0], [0.0, 0.0, 23.662]], "symbols": ["B", "N", "B", "N", "B", "N", "B", "N", "B", "N", "B", "N", "B", "N", "B", "N", "B", "N", "B", "N", "B", "N", "B", "N", "B", "N", "B", "N", "B", "N", "B", "N", "Pd", "Pd", "Pd", "Pd", "Pd", "Pd", "Pd", "Pd", "Pd", "Pd", "Pd", "Pd", "Pd", "Pd", "Pd", "Pd", "Pd", "Pd", "Pd", "Pd", "Pd", "Pd", "Pd", "Pd", "Pd", "Pd", "Pd", "Pd", "Pd", "Pd", "Pd", "Pd", "Pd", "Pd", "Pd", "Pd", "Pd", "Pd", "Pd", "Pd", "Pd", "Pd", "Pd", "Pd", "Pd", "Pd", "Pd", "Pd", "Pd", "Pd", "Pd", "Pd"], "positions_A": [[6.38, 1.748, 16.635], [6.377, 3.191, 16.67], [5.128, 3.913, 16.636], [5.127, 5.354, 16.682], [3.877, 6.075, 16.666], [3.878, 7.518, 16.692], [2.629, 8.24, 16.664], [2.628, 9.684, 16.681], [8.877, 1.747, 16.682], [8.876, 3.189, 16.722], [7.628, 3.912, 16.698], [7.628, 5.354, 16.72], [6.378, 6.074, 16.68], [6.378, 7.517, 16.675], [5.127, 8.238, 16.663], [5.127, 9.682, 16.678], [11.373, 1.745, 16.63], [11.374, 3.187, 16.665], [10.125, 3.91, 16.695], [10.127, 5.352, 16.718], [8.878, 6.073, 16.692], [8.879, 7.517, 16.658], [7.627, 8.236, 16.627], [7.627, 9.681, 16.599], [13.876, 1.746, 16.581], [13.874, 3.19, 16.607], [12.623, 3.912, 16.634], [12.625, 5.353, 16.68], [11.375, 6.074, 16.679], [11.377, 7.518, 16.676], [10.129, 8.238, 16.628], [10.128, 9.684, 16.602], [-0.002, -0.002, 13.652], [2.688, 0.666, 13.66], [0.768, 2.666, 13.651], [-1.153, 4.662, 13.646], [-3.079, 6.659, 13.65], [5.387, 1.329, 13.66], [3.463, 3.335, 13.659], [1.539, 5.332, 13.649], [-0.384, 7.324, 13.652], [8.078, 1.996, 13.649], [6.155, 3.998, 13.651], [4.23, 5.998, 13.652], [2.311, 7.991, 13.652], [3.845, 7.548, 11.405], [-3.461, 8.214, 11.405], [-0.384, 1.554, 11.405], [7.69, 3.552, 11.405], [5.768, 5.55, 11.405], [4.23, 0.222, 11.405], [2.307, 2.22, 11.405], [0.384, 4.218, 11.405], [-1.538, 6.216, 11.405], [6.922, 0.888, 11.405], [4.999, 2.886, 11.405], [3.076, 4.884, 11.405], [1.154, 6.882, 11.405], [2.692, 6.438, 9.19], [5.383, 7.104, 9.19], [8.46, 0.444, 9.19], [6.537, 2.442, 9.19], [4.614, 4.44, 9.19], [-1.923, 7.77, 9.19], [1.154, 1.11, 9.19], [-0.769, 3.108, 9.19], [-2.692, 5.106, 9.19], [0.769, 8.436, 9.19], [3.845, 1.776, 9.19], [1.923, 3.774, 9.19], [0.0, 5.772, 9.19], [1.538, 5.328, 6.948], [4.23, 5.994, 6.948], [2.307, 7.992, 6.948], [5.383, 1.332, 6.948], [3.461, 3.33, 6.948], [-3.076, 6.66, 6.948], [0.0, 0.0, 6.948], [8.075, 1.998, 6.948], [6.152, 3.996, 6.948], [-0.384, 7.326, 6.948], [2.692, 0.666, 6.948], [0.769, 2.664, 6.948], [-1.154, 4.662, 6.948]]}}, {"contact_thickness": "5 planes", "contact_strains": [0.0083, 0.0083], "area_A2": 86.56, "weight": 0.5, "values": {"electron_barrier_eV": 3.146, "hole_barrier_eV": 2.475, "work_function_of_slab_underside_eV": 5.281, "vacuum_level_change_on_adding_sheet_eV": -1.014, "rigid_work_of_separation_J_per_m2": 0.569, "spacing_between_outer_planes_A": 2.965}, "largest_force_eV_per_A": 0.028, "structure_from_learned_potential": {"cell_A": [[9.998, 0.0, 0.0], [-4.999, 8.658, 0.0], [0.0, 0.0, 25.914]], "symbols": ["B", "N", "B", "N", "B", "N", "B", "N", "B", "N", "B", "N", "B", "N", "B", "N", "B", "N", "B", "N", "B", "N", "B", "N", "B", "N", "B", "N", "B", "N", "B", "N", "Pd", "Pd", "Pd", "Pd", "Pd", "Pd", "Pd", "Pd", "Pd", "Pd", "Pd", "Pd", "Pd", "Pd", "Pd", "Pd", "Pd", "Pd", "Pd", "Pd", "Pd", "Pd", "Pd", "Pd", "Pd", "Pd", "Pd", "Pd", "Pd", "Pd", "Pd", "Pd", "Pd", "Pd", "Pd", "Pd", "Pd", "Pd", "Pd", "Pd", "Pd", "Pd", "Pd", "Pd", "Pd", "Pd", "Pd", "Pd", "Pd", "Pd", "Pd", "Pd", "Pd", "Pd", "Pd", "Pd", "Pd", "Pd", "Pd", "Pd", "Pd", "Pd", "Pd", "Pd", "Pd"], "positions_A": [[5.948, 4.754, 18.828], [5.95, 6.198, 18.83], [4.703, 6.915, 18.769], [4.704, 8.364, 18.728], [3.452, 9.084, 18.686], [3.45, 10.529, 18.714], [2.197, 11.251, 18.749], [2.199, 12.691, 18.818], [8.449, 4.755, 18.797], [8.45, 6.198, 18.833], [7.201, 6.92, 18.803], [7.201, 8.365, 18.836], [5.955, 9.087, 18.776], [5.952, 10.53, 18.835], [4.704, 11.252, 18.77], [4.701, 12.692, 18.834], [10.951, 4.754, 18.844], [10.951, 6.196, 18.83], [9.699, 6.918, 18.798], [9.7, 8.362, 18.821], [8.45, 9.086, 18.837], [8.449, 10.528, 18.905], [7.202, 11.25, 18.88], [7.201, 12.692, 18.914], [13.449, 4.752, 18.872], [13.451, 6.196, 18.825], [12.199, 6.914, 18.763], [12.199, 8.36, 18.709], [10.945, 9.085, 18.75], [10.946, 10.527, 18.802], [9.696, 11.249, 18.859], [9.699, 12.69, 18.898], [0.002, -0.006, 15.964], [2.695, 0.665, 15.945], [0.775, 2.662, 15.948], [-1.148, 4.667, 15.951], [-3.074, 6.659, 15.951], [5.385, 1.342, 15.948], [3.462, 3.333, 15.941], [1.534, 5.33, 15.945], [-0.388, 7.33, 15.95], [8.083, 2.006, 15.966], [6.158, 4.004, 15.946], [4.225, 5.994, 15.948], [2.3, 7.997, 15.966], [3.845, 7.548, 13.714], [-3.461, 8.214, 13.714], [-0.384, 1.554, 13.714], [7.69, 3.552, 13.714], [5.768, 5.55, 13.714], [4.23, 0.222, 13.714], [2.307, 2.22, 13.714], [0.384, 4.218, 13.714], [-1.538, 6.216, 13.714], [6.922, 0.888, 13.714], [4.999, 2.886, 13.714], [3.076, 4.884, 13.714], [1.154, 6.882, 13.714], [2.692, 6.438, 11.485], [5.383, 7.104, 11.485], [8.46, 0.444, 11.485], [6.537, 2.442, 11.485], [4.614, 4.44, 11.485], [-1.923, 7.77, 11.485], [1.154, 1.11, 11.485], [-0.769, 3.108, 11.485], [-2.692, 5.106, 11.485], [0.769, 8.436, 11.485], [3.845, 1.776, 11.485], [1.923, 3.774, 11.485], [0.0, 5.772, 11.485], [1.538, 5.328, 9.255], [4.23, 5.994, 9.255], [2.307, 7.992, 9.255], [5.383, 1.332, 9.255], [3.461, 3.33, 9.255], [-3.076, 6.66, 9.255], [0.0, 0.0, 9.255], [8.075, 1.998, 9.255], [6.152, 3.996, 9.255], [-0.384, 7.326, 9.255], [2.692, 0.666, 9.255], [0.769, 2.664, 9.255], [-1.154, 4.662, 9.255], [0.384, 4.218, 7.0], [3.076, 4.884, 7.0], [1.154, 6.882, 7.0], [4.23, 0.222, 7.0], [2.307, 2.22, 7.0], [5.768, 5.55, 7.0], [3.845, 7.548, 7.0], [6.922, 0.888, 7.0], [4.999, 2.886, 7.0], [-1.538, 6.216, 7.0], [-3.461, 8.214, 7.0], [-0.384, 1.554, 7.0], [7.69, 3.552, 7.0]]}, "structure_after_dft": {"cell_A": [[9.998, 0.0, 0.0], [-4.999, 8.658, 0.0], [0.0, 0.0, 25.914]], "symbols": ["B", "N", "B", "N", "B", "N", "B", "N", "B", "N", "B", "N", "B", "N", "B", "N", "B", "N", "B", "N", "B", "N", "B", "N", "B", "N", "B", "N", "B", "N", "B", "N", "Pd", "Pd", "Pd", "Pd", "Pd", "Pd", "Pd", "Pd", "Pd", "Pd", "Pd", "Pd", "Pd", "Pd", "Pd", "Pd", "Pd", "Pd", "Pd", "Pd", "Pd", "Pd", "Pd", "Pd", "Pd", "Pd", "Pd", "Pd", "Pd", "Pd", "Pd", "Pd", "Pd", "Pd", "Pd", "Pd", "Pd", "Pd", "Pd", "Pd", "Pd", "Pd", "Pd", "Pd", "Pd", "Pd", "Pd", "Pd", "Pd", "Pd", "Pd", "Pd", "Pd", "Pd", "Pd", "Pd", "Pd", "Pd", "Pd", "Pd", "Pd", "Pd", "Pd", "Pd", "Pd"], "positions_A": [[5.95, 4.754, 18.892], [5.952, 6.197, 18.891], [4.704, 6.917, 18.836], [4.703, 8.362, 18.804], [3.452, 9.083, 18.774], [3.45, 10.527, 18.8], [2.198, 11.249, 18.833], [2.2, 12.69, 18.888], [8.449, 4.755, 18.872], [8.45, 6.197, 18.906], [7.202, 6.919, 18.874], [7.201, 8.363, 18.892], [5.954, 9.086, 18.839], [5.95, 10.529, 18.877], [4.701, 11.251, 18.836], [4.7, 12.691, 18.89], [10.951, 4.753, 18.892], [10.951, 6.196, 18.887], [9.7, 6.917, 18.87], [9.7, 8.36, 18.885], [8.45, 9.084, 18.891], [8.449, 10.526, 18.941], [7.202, 11.249, 18.914], [7.201, 12.691, 18.942], [13.45, 4.752, 18.912], [13.452, 6.196, 18.874], [12.2, 6.914, 18.833], [12.199, 8.36, 18.796], [10.947, 9.082, 18.83], [10.948, 10.524, 18.869], [9.698, 11.248, 18.91], [9.7, 12.69, 18.94], [0.006, -0.003, 15.911], [2.696, 0.664, 15.905], [0.772, 2.667, 15.906], [-1.153, 4.668, 15.908], [-3.072, 6.659, 15.908], [5.382, 1.334, 15.906], [3.462, 3.331, 15.902], [1.535, 5.328, 15.905], [-0.388, 7.325, 15.908], [8.078, 2.004, 15.912], [6.154, 4.001, 15.905], [4.231, 5.992, 15.906], [2.303, 7.992, 15.913], [3.845, 7.548, 13.661], [-3.461, 8.214, 13.661], [-0.384, 1.554, 13.661], [7.69, 3.552, 13.661], [5.768, 5.55, 13.661], [4.23, 0.222, 13.661], [2.307, 2.22, 13.661], [0.384, 4.218, 13.661], [-1.538, 6.216, 13.661], [6.922, 0.888, 13.661], [4.999, 2.886, 13.661], [3.076, 4.884, 13.661], [1.154, 6.882, 13.661], [2.692, 6.438, 11.449], [5.383, 7.104, 11.449], [8.46, 0.444, 11.449], [6.537, 2.442, 11.449], [4.614, 4.44, 11.449], [-1.923, 7.77, 11.449], [1.154, 1.11, 11.449], [-0.769, 3.108, 11.449], [-2.692, 5.106, 11.449], [0.769, 8.436, 11.449], [3.845, 1.776, 11.449], [1.923, 3.774, 11.449], [0.0, 5.772, 11.449], [1.538, 5.328, 9.234], [4.23, 5.994, 9.234], [2.307, 7.992, 9.234], [5.383, 1.332, 9.234], [3.461, 3.33, 9.234], [-3.076, 6.66, 9.234], [0.0, 0.0, 9.234], [8.075, 1.998, 9.234], [6.152, 3.996, 9.234], [-0.384, 7.326, 9.234], [2.692, 0.666, 9.234], [0.769, 2.664, 9.234], [-1.154, 4.662, 9.234], [0.384, 4.218, 6.994], [3.076, 4.884, 6.994], [1.154, 6.882, 6.994], [4.23, 0.222, 6.994], [2.307, 2.22, 6.994], [5.768, 5.55, 6.994], [3.845, 7.548, 6.994], [6.922, 0.888, 6.994], [4.999, 2.886, 6.994], [-1.538, 6.216, 6.994], [-3.461, 8.214, 6.994], [-0.384, 1.554, 6.994], [7.69, 3.552, 6.994]]}}], "run_times": ["starting structure from the learned potential PET-MAD, 2 runs (84 to 97 atoms): 70 to 74 s each on 16 vCPUs (AMD EPYC).", "r²SCAN+rVV10 relaxation in our DFT code (84 atoms): 275 s on 16 vCPUs (AMD EPYC).", "r²SCAN+rVV10 single point in our DFT code, 2 runs (84 to 97 atoms): 75 to 239 s each on 60 vCPUs (AMD EPYC).", "r²SCAN+rVV10 single points on the whole and its two parts in our DFT code (84 atoms): 130 s on 16 vCPUs (AMD EPYC).", "r²SCAN+rVV10 relaxation in our DFT code (97 atoms): 104 s on 60 vCPUs (AMD EPYC).", "r²SCAN+rVV10 single points on the whole and its two parts in our DFT code (97 atoms): 78 s on 60 vCPUs (AMD EPYC)."]}